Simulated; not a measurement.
{"formula": "BeZnGe2As4", "space_group": "I-4", "property": "surface energy and band edges", "of": {"face": "(0 0 1)", "terminations": ["2 As, with BeGe at 1.33 Å beneath it as cut", "ZnGe, with 2 As at 1.44 Å beneath it as cut"]}, "method": {"name": "r²SCAN on a slab", "program": "dft"}, "notes": ["The cut breaks 6.5 Ge–As (2.43 Å) and 6.5 Zn–As (2.43 Å) bonds per nm², for the two new faces together.", "The slab's two sides differ, so its energy and stress are their means, and any pair of numbers is in the order of the terminations.", "The slab is bare and stoichiometric. A learned potential (PET-OMat) chose its cut."], "caution": "Some of these results are doubtful; see the notes after them.", "structure": {"cell": {"a": 5.53, "c": 11.049}, "sites": [["Be", "2a", 0, 0, 0], ["Zn", "2c", 0, 0.5, 0.25], ["Ge", "2b", 0, 0, 0.5], ["Ge", "2d", 0, 0.5, 0.75], ["As", "8g", 0.2363, 0.2369, 0.12]], "relaxed_in": "r²SCAN", "starting_structure": "a calculated one from the Open Quantum Materials Database", "slab": {"atoms": 32, "thickness_A": 22.1, "surface_cell": {"a": 5.53, "b": 5.53, "gamma": 90.0}}}, "values": {"mean_surface_energy_J_per_m2": null, "ionisation_energy_eV": null, "electron_affinity_eV": null}, "ground_state": {"method": "r²SCAN", "program": "dft", "energy_above_hull_meV_per_atom": 9, "magnetic_order": "none"}, "notes_on_the_results": {"notes": ["As cut, the slab has an electric field inside, from a polar cut or from charge that passes between its sides, and it wasn't relaxed. Another termination of this face needn't have one. Such a field tilts a slab's levels, and makes its energy depend on its thickness. So its figures are unreliable, and none is given as a value.", "The remaining notes are on the crystal's structure and ground state.", "At its size, the gap in r²SCAN is typically 20 to 40% too narrow, by our tests, and can be under half the real one."], "on_the_method": {"known_error": "None applies, since it gives no value."}}, "run_times": {"this_property": ["The learned potential PET-OMat, first guess at the structure, which DFT may not use (8 atoms): 6 s on 4 vCPUs (AMD EPYC).", "The learned potential PET-OMat, screening and relaxations of candidate slabs, 4 runs (at most 128 atoms): from 51 s (1 face) to 5.9 min (14 faces) on 16 vCPUs (AMD EPYC), summing to 8.8 min.", "r²SCAN single point, 28 runs: from 18 s (16 atoms, 126 k-points) to 6.5 min (80 atoms, 48 k-points, cell with vacuum) on 16 vCPUs (AMD EPYC), summing to 41 min.", "r²SCAN single point, 7 runs: from 13 s (8 atoms, 63 k-points) to 33 s (24 atoms, 9 k-points, cell with vacuum) on 4 vCPUs (AMD EPYC), summing to 2.3 min.", "r²SCAN relaxation in a fixed cell, 9 runs (cell with vacuum): from 25 s (24 atoms, 9 k-points, 6 steps) to 8.7 min (80 atoms, 24 k-points, 8 steps) on 16 vCPUs (AMD EPYC), summing to 19 min.", "r²SCAN single point with band energies, 3 runs (cell with vacuum): from 2.2 min (40 atoms, 25 k-points, bands at 20 k-points) to 3.4 min (64 atoms, 18 k-points, bands at 22 k-points) on 16 vCPUs (AMD EPYC), summing to 8.6 min.", "r²SCAN single point with band energies, 2 runs (8 atoms, bands at 1 k-point): 8 s (4×4×4 k-mesh) and 9 s (5×5×5 k-mesh) on 4 vCPUs (AMD EPYC).", "HSE06 single point with band energies (8 atoms, 5×5×5 k-mesh, bands at 3 k-points): 41 s on 16 vCPUs (AMD EPYC).", "HSE06 single point, 4 runs (cell with vacuum): from 9.8 min (24 atoms, 9 k-points) to 44 min (48 atoms, 6 k-points) on 16 vCPUs (AMD EPYC), summing to 2.1 h.", "Together these used 55 vCPU-hours.", "These runs were for 6 cuts of its faces together."]}}